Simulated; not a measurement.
{"formula": "BiCuO2", "space_group": "P2_1/m", "property": "point defect", "of": {"defect": "N on O's site", "site": ["O", "2e", 0.7994, 0.25, 0.9205]}, "method": {"name": "HSE06 supercell at one k-point, with the atoms held where r²SCAN+rVV10 left them after a search in PBEsol, and corrected for its size", "program": "VASP 6.6.1, with our DFT code for the band gap and the permittivities, and pydefect 0.10.1 for the correction"}, "notes": ["Only the nearest neighbours are listed, so longer bonds may be left out.", "The remaining notes are on the crystal's structure and ground state.", "r²SCAN binds monovalent Cu in oxides too weakly against divalent Cu and the metal, by about 0.1 eV for each Cu atom in our test against measurement. So it makes Cu₂O unstable against CuO and Cu, though the real one is stable.", "r²SCAN+rVV10 puts Cu's and Ag's filled d levels too high, so such a compound's gap is typically 0.8 to 1.5 eV too narrow, and can close."], "caution": "Some of these results are doubtful; see the notes after them.", "values": {"host_band_gap_eV": 1.83, "stable_charges": [0, -1], "transition_levels": [{"charges": "0/-1", "above_valence_band_eV": 0.46, "below_conduction_band_eV": 1.37}]}, "structure": {"cell": {"a": 6.019, "b": 3.559, "c": 6.624, "beta": 117.71}, "sites": [["Bi", "2e", 0.0864, 0.25, 0.2723], ["Cu", "2e", 0.4667, 0.25, 0.8393], ["O", "2e", 0.1248, 0.25, 0.6964], ["O", "2e", 0.7994, 0.25, 0.9205]], "relaxed_in": "r²SCAN+rVV10", "starting_structure": "a calculated one from the Materials Project"}, "ground_state": {"method": "r²SCAN+rVV10", "program": "our DFT code", "energy_above_hull_meV_per_atom": 63, "magnetic_order": "none"}, "notes_on_the_results": {"notes": ["Charges from +1 to −1 were calculated, in a supercell of 64 atoms whose images lie 9.7 Å apart. There, at one mean-value k-point, away from Γ, VASP relaxed ten defect structures with PBEsol, and then, with r²SCAN+rVV10, the best at each charge that the defect held. A relaxation stops, often at its first step in the second functional, once it is predicted to gain under 4 meV more in the first or 8 meV in the second, and that gain is counted. One that runs out of steps may have up to 50 meV left. The size correction (after Kumagai and Oba) uses a static permittivity of 7 to 37 by axis. Of two sites it is on the one that is lowest at a charge of −1, by 0.06 eV in PBEsol. Its other charges were started only there, and on another site its levels may differ.", "VASP then ran HSE06 on three of the defect's structures and on the perfect cell, with the atoms held. Those are the states that were stable in r²SCAN or might become so, and the hybrid hasn't tested any other charge. The valence-band top is the perfect cell's highest level, moved by r²SCAN's step from its k-point to the true top, and the gap of 1.8 eV is HSE06's by our DFT code. These values leave out spin–orbit coupling, which narrows the ground state's gap by 0.07 eV.", "As the Fermi level rises through the gap, the defect's charge goes from 0 to −1. (0/−1) lies 0.46 eV above the valence-band top and 1.37 eV below the conduction-band bottom. No positive state was found to be stable in the gap.", "Counting from the valence-band top, the study from r²SCAN+rVV10's energies, in the same gap, has (0/−1) at 0.09 eV.", "At a charge of −1, it has 1 Cu at 1.81 Å and 3 Bi at 2.18 to 2.33 Å, where O had 1 Cu at 1.82 Å and 3 Bi at 2.16 to 2.47 Å. At a charge of 0, with one unpaired electron and 54% of the atoms' spin on one N and one Cu, it has 1 Cu at 1.79 Å and 1 Bi at 2.21 Å, where O had 1 Cu at 1.82 Å and 1 Bi at 2.16 Å.", "The remaining notes are on the crystal's structure and ground state.", "Learned potentials relaxed some other structures of this formula and put them higher, and DFT didn't calculate them, so one may still be lower."], "on_the_method": {"known_error": "Only two deep acceptors' levels were checked, which were 0.06 and 0.13 eV deeper than measured."}}, "run_times": {"this_property": ["Our DFT code, r²SCAN single point, 2 runs (8 atoms): 7 s (80 k-points) and 12 s (288 k-points) on 4 vCPUs (AMD EPYC).", "Our DFT code, r²SCAN single point with band energies, 3 runs (8 atoms, 80 k-points): from 9 s (bands at 42 k-points) to 17 s (bands at 153 k-points) on 4 vCPUs (AMD EPYC), summing to 35 s.", "Our DFT code, HSE06 single point with band energies (8 atoms, 128 k-points, bands at 2 k-points): 60 s on 16 vCPUs (AMD EPYC).", "Our DFT code, r²SCAN single point with band energies (8 atoms, 150 k-points, bands at 4 k-points): 9 s on 4 vCPUs (AMD EPYC).", "Our DFT code, r²SCAN DFPT Γ-point phonons, permittivity and Born charges with their ground state (8 atoms, 180 k-points, further k-points of its own for the field's response): 44 s on 16 vCPUs (AMD EPYC).", "pydefect, finite-size charge corrections, 11 runs: 2 to 3 s each on 4 vCPUs (AMD EPYC), summing to 28 s.", "Its runs, timed or not, include those on the perfect crystal, and the semilocal search for the defect's structures."]}}